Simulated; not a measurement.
{"formula": "Ti3InN", "space_group": "Pm-3m", "property": "surface energy and work function", "of": {"face": "(1 0 0)", "terminations": ["Ti2N, with TiIn at 2.03 Å beneath it as cut", "TiIn, with Ti2N at 2.03 Å beneath it as cut"]}, "method": {"name": "r²SCAN on a slab", "program": "dft", "known_error": "In our r²SCAN tests on four faces of Fe and Ni, work functions were 0.25 to 1.0 eV too low, and Fe's mean surface energy matched measurement; other magnets' are untested."}, "notes": ["The slab was started in the crystal's magnetic order, and no other was tried at the face.", "The surface stress is rough: in our test on one face of a metal, it went from 0.8 to 1.9 N/m with the mesh and the thickness.", "The moments are sizes, for each element's outermost atoms, however deep those lie. Each is within a sphere whose radius is about 0.4 of its atom's shortest bond, so a change in that bond at the face changes the value by that alone.", "The cut breaks 22.1 Ti–In (2.95 Å), 22.1 Ti–Ti (2.97 Å) and 5.5 Ti–N (2.04 Å) bonds per nm², for the two new faces together.", "The slab's two sides differ, so its energy and stress are their means, and any pair of numbers is in the order of the terminations.", "The slab is bare and stoichiometric. A learned potential (PET-OMat) chose its cut and starting positions, from which r²SCAN relaxed it, with its middle held. A reconstruction may have been missed, and no other thickness was tried.", "The remaining notes are on the crystal's structure and ground state.", "A real form can lie above another if it is made at high pressure or temperature. DFT can also misrank two forms, as r²SCAN puts rutile above anatase, and hcp Co above bcc."], "caution": "The crystal's structure or ground state is in some doubt; see the notes after the results.", "values": {"mean_surface_energy_J_per_m2": 1.77, "work_function_eV": [3.58, 4.08], "mean_tensile_surface_stress_averaged_over_directions_N_per_m": 3.5, "outer_atoms_move_out_from_slab_middle_A": [{"N": 0.13, "Ti": -0.09}, {"Ti": -0.06, "In": 0.07}], "moment_within_spheres_of_topmost_atoms_μB": [{"Ti": 0.16}, {"Ti": 0.6}], "their_moment_within_spheres_in_the_crystal_μB": [{"Ti": 0.33}, {"Ti": 0.38}]}, "structure": {"cell": {"a": 4.194}, "sites": [["Ti", "3c", 0, 0.5, 0.5], ["In", "1a", 0, 0, 0], ["N", "1b", 0.5, 0.5, 0.5]], "relaxed_in": "r²SCAN", "starting_structure": "a calculated one from the Materials Project", "slab": {"atoms": 20, "thickness_A": 16.3, "surface_cell": {"a": 4.25, "b": 4.25, "gamma": 90.0}}}, "ground_state": {"method": "r²SCAN", "program": "dft", "energy_above_hull_meV_per_atom": 28, "magnetic_order": "antiferromagnetic"}, "notes_on_the_results": {"notes": ["Another cut of this face gives 1.77 J/m², as the mean of its two sides.", "The remaining notes are on the crystal's structure and ground state.", "The crystal lies 28 meV per atom above another structure of this formula, one from OQMD in space group Cmcm.", "DFT often gives a metal weak moments that the real one lacks, so this one's may not be real.", "In its magnetic order, a distortion strains the crystal by up to 2.8% and shifts atoms by up to 0.02 Å, which is averaged out in the structure that is given."]}, "run_times": {"this_property": ["The learned potential PET-OMat, first guess at the structure, which DFT may not use (10 atoms): 11 s on 4 vCPUs (Intel Xeon).", "The learned potential PET-OMat, screening and relaxations of candidate slabs, 3 runs (at most 96 atoms): from 30 s (1 face) to 1.8 min (7 faces) on 16 vCPUs, summing to 3.1 min.", "r²SCAN relaxation in a fixed cell, 3 runs (spin-polarised, cell with vacuum): from 89 s (20 atoms, 81 k-points, 5 steps) to 23 min (40 atoms, 30 k-points, 7 steps) on 16 vCPUs (AMD EPYC), summing to 29 min.", "r²SCAN relaxation in a fixed cell, 3 runs (spin-polarised, cell with vacuum): from 39 min (40 atoms, 30 k-points, 8 steps) to 71 min (50 atoms, 24 k-points, 7 steps) on 32 vCPUs (AMD EPYC), summing to 2.9 h.", "r²SCAN single point, 8 runs (spin-polarised): from 46 s (10 atoms, 1,352 k-points) to 18 min (50 atoms, 54 k-points, cell with vacuum) on 16 vCPUs (AMD EPYC), summing to 50 min.", "r²SCAN single point (50 atoms, 54 k-points, spin-polarised, cell with vacuum): 2.1 h on 32 vCPUs (Intel Xeon).", "r²SCAN relaxation in a fixed cell, with its SCF unconverged, 3 runs (spin-polarised, cell with vacuum): from 19 min (50 atoms, 24 k-points) to 38 min (40 atoms, 30 k-points, 3 steps) on 16 vCPUs (AMD EPYC), summing to 79 min.", "Together these used 202 vCPU-hours.", "These runs were for 6 cuts of its faces together."]}}